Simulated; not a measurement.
{"property": "formation energy and charge levels of a defect in a 2D semiconductor or insulator", "host": "monolayer MoTe₂ (2H)", "formula": "MoTe2", "defect": "Co on a site of Mo beside an adatom of H", "symbol": "Co_Mo–H_ad", "series": ["Atoms on a site of Mo, beside an adatom of H, in monolayer MoTe₂, with what is put in changing", "Monolayers with Co on the site of a cation beside H as an adatom, with the host changing"], "method": "Plane-wave PAW DFT in our DFT code, on a free-standing monolayer that repeats only in its plane, with no symmetry and no vibrations. r²SCAN+rVV10 made 122 rough relaxations in a cell of 36 sites at one k-point, from different sites, remade bonds, random moves and net spins, and from the lowest neutral shapes among 120 relaxations in a learned potential. The search had no starts from the learned potential PET-MAD. In 3,051 other cases its starts gave a neutral form over 0.1 eV (4% of a typical gap) below the other first starts' in 1.0%, and such a form of another defect in 2.4%. That test covered only neutral states. r²SCAN+rVV10 relaxed the lowest few at each charge in the main cell of 108 sites at Γ, and HSE06, which has no dispersion here, relaxed the lowest few of those, and each charge's shape at the next. r²SCAN+rVV10 also tried HSE06's lowest. rev-vdW-DF2 relaxed only r²SCAN+rVV10's lowest, or failing that HSE06's. Each of these three functionals has its own lattice, which is held. Forces were brought under 0.025 eV/Å. The charges from −2 to +2 were tried. The screened hybrid is a single point on HSE06's structure. It is r²SCAN with a share of exact exchange that follows the sheet's calculated screening, from 5% at short range to 100% at long range. Spin–orbit coupling is only in the values that name it, which are single points with any moment along the normal. Each listed charge's lowest state in the main cell was tested by our DFT code's search for lower electronic states. A charged cell is corrected to a lone defect by our own form of the dielectric-slab correction (after Komsa and others, Phys. Rev. X 4, 031044), with r²SCAN+rVV10's static polarisabilities and the far atoms' potentials.", "lab_check_and_known_error": "This kind missed its lab check for levels, sites and ionisation energies, and passed it for the type of doping. The levels were measured by tunnelling in Mo and W dichalcogenides on substrates, while these sheets are free, and are themselves uncertain by 0.1 to 0.35 eV. With spin–orbit shifts added, HSE06's one-electron levels missed 21 measured depths by 0.30 eV on average (14% of the gap, against a mark of 10%), mostly by being shallower, and ordered 87% of clearly different pairs rightly. Its charge transition levels missed 12 by 0.29 eV (15%), the screened hybrid's by 0.27 (14%), and both ordered only 55% rightly. HSE06 had the measured type of doping in 24 of 26 cases, and the site, shape or spin in 10 of 14, some of them measured on thicker crystals, and two hosts' ionisation energies missed by 3% on average. Before doubtful measurements were set aside those were 25 of 29, 10 of 15 and, for three hosts, 6%. No formation energy was checked against a measurement. In r²SCAN+rVV10, and mostly in Mo and W dichalcogenides, a cell about twice as large moved formation energies and levels by 0.02 eV on average (under 1% of the mean energy or gap), though a shallow carrier's can move by 0.2. In that functional VASP repeated 49 formation energies to 0.02 eV on average (0.7% of their mean size), and 99 levels to under 0.01 eV (0.3% of the gap). In 59 cases from across this kind, a search with three times the starts found an HSE06 state that was over 0.1 eV lower (4% of a typical gap) at 10 of 195 charges, by up to 0.85 eV, though at none in a Mo or W dichalcogenide.", "definitions": "A defect counts as named while its guests stay near their sites and no other atom leaves its own by most of a bond. Other defects of the same atoms, such as swaps, weren't searched in full. Charge transition levels are thermodynamic, between the lowest shapes and spins found at each charge, and include the weakly screened energy of charging a sheet in vacuum. Of the band gaps, only the screened hybrid's and G₀W₀'s have that energy too, so a level just beyond another method's edge (a negative depth) can be inside a free sheet's gap. The screened hybrid's depths can be a few tenths of an eV too large, as its gap is mostly wider than G₀W₀'s and lacks spin–orbit coupling. A substrate or a dielectric would narrow the gap, and make donors and acceptors shallower. A carrier spreads over the cell if its mean weight on the outer half of the atoms is over 60% of that on all. A charge that is only such a carrier isn't counted, and a method that doesn't hold a charge has no value for its levels. A defect that is positive at mid-gap acts as a donor, and one that is negative as an acceptor, while a neutral one may still be a deep trap. There two charges are given where a level lies within 0.1 eV, and a neutral defect's spread carrier counts as given up. The screening length is 2π times the in-plane polarisability. One-electron levels are Kohn–Sham eigenvalues above that method's valence band, aligned by the far atoms with no charge correction. They're among the ten bands on either side of the last filled one, less those that spread over the cell. Without spin or spin–orbit coupling each holds two electrons. HSE06's solid reservoirs have r²SCAN+rVV10's cells, which are scaled to its own minimum unless they hold layers, chains or molecules. In a limit that is rich in one of the host's elements, the monolayer sets the other's, and no further compound is considered. A method in which the monolayer is unstable against its elements has no such limits. Heights count from the bent sheet, and nearest atoms are in Å from the defect's middle, with z along the normal. Moments are Hirshfeld's. A small v is a vacancy.", "notes": ["The functionals differ over magnetic metals, and HSE06 suits them least, so formation energies from metallic Co are less sure, though the levels don't rest on that. In HSE06, r²SCAN+rVV10 and rev-vdW-DF2 that metal has 2.0, 1.7 and 1.6 μB, and a cohesion of 3.2, 4.9 and 5.2 eV an atom.", "In HSE06 and r²SCAN+rVV10 neutral Co_Mo–H_ad is metastable, since the same atoms are lower as another defect, which is described at the end. No barrier between them was calculated, and no other neutral value is of that form.", "Co_Mo–H_ad(+1) has another spin within 0.05 eV in HSE06, so its spin is undecided.", "Co_Mo–H_ad(+1) has opposed moments in HSE06, which favours them, so it may be a broken-symmetry stand-in for the true spin state. Its largest moment is 1.7 μB there, and 0.6 in r²SCAN+rVV10.", "Co_Mo–H_ad(0) has another spin within 0.05 eV in HSE06, so its spin is undecided.", "Co_Mo–H_ad(0) has opposed moments in HSE06, which favours them, so it may be a broken-symmetry stand-in for the true spin state. Its largest moment is 1.8 μB there, and 0.7 in r²SCAN+rVV10.", "Co_Mo–H_ad(-1) has another spin within 0.05 eV in HSE06, so its spin is undecided.", "Co_Mo–H_ad(-1) has opposed moments in HSE06, which favours them, so it may be a broken-symmetry stand-in for the true spin state. Its largest moment is 1.7 μB there, and 0.7 in r²SCAN+rVV10.", "Co_Mo–H_ad(-2) has another spin within 0.05 eV in HSE06, so its spin is undecided.", "Co_Mo–H_ad(-2) has opposed moments in HSE06, which favours them, so it may be a broken-symmetry stand-in for the true spin state. Its largest moment is 0.9 μB there, and 0.0 in r²SCAN+rVV10, where a search found a state only 12 meV lower, probably with moments.", "In HSE06 the level to the charge +2 lies well inside the valence band, and isn't listed.", "In the screened hybrid the charge -2 is stable over less than 0.15 eV, which is within the method's error."], "host_values": {"lattice_constants_Å": {"HSE06": [3.512], "r²SCAN+rVV10": [3.54], "rev-vdW-DF2": [3.538]}, "bonds_in_HSE06_Å": {"Mo–Te": [2.7]}, "band_gap_eV": {"HSE06": 1.57, "screened hybrid": 1.9, "r²SCAN+rVV10": 1.17, "rev-vdW-DF2": 1.11, "r²SCAN+rVV10 with spin–orbit coupling": 1.04, "G₀W₀ from r²SCAN, on HSE06's structure": 1.67}, "valence_band_from_the_vacuum_eV": {"HSE06": -5.22, "screened hybrid": -5.4, "r²SCAN+rVV10": -5.08, "rev-vdW-DF2": -5.08, "r²SCAN+rVV10 with spin–orbit coupling": -4.95}, "static_screening_length_in_r²SCAN+rVV10_Å": 67.6, "carriers_trapped_by_the_perfect_sheet": {"about": "In the same cells and methods, the sheet with no defect was searched for a pair of holes or of electrons that traps itself, from joined atoms and broken bonds, and in HSE06 for a single carrier, from a few distortions. A positive depth means that they are lower trapped than in the band, and a negative one that the state is metastable. No barrier to trapping was calculated, and none of this was checked against a measurement.", "states": [{"carriers": "an electron", "structure_in_HSE06": "No bond is made or broken. The largest moment is 0.78 μB, on Mo.", "transition": "(0/-1)", "below_the_conduction_band_eV": {"HSE06": -0.06, "screened hybrid": 0.02}}, {"carriers": "two electrons", "structure_in_HSE06": "No bond is made or broken. The largest moment is 0.80 μB, on Mo.", "transition": "(0/-2)", "below_the_conduction_band_eV": {"HSE06": -0.33, "screened hybrid": -0.24}}]}, "formation_energy_eV_per_formula_unit": {"HSE06": -1.0, "r²SCAN+rVV10": -0.66, "rev-vdW-DF2": -0.53}}, "formation_energy_when_neutral_eV": {"caution": "Some of these results are doubtful; see the notes after them.", "from hcp Co, H₂ gas and bcc Mo": {"HSE06": 2.53, "r²SCAN+rVV10": 2.47, "rev-vdW-DF2": 2.3}, "on the two limits": "They are lower bounds, since a guest's own compounds with the host's elements may form first, which can raise them by several eV.", "Mo-rich, with Co from hcp Co and H from H₂ gas": {"HSE06": 2.53, "r²SCAN+rVV10": 2.47, "rev-vdW-DF2": 2.3}, "Te-rich, with Co from hcp Co and H from H₂ gas": {"HSE06": 1.54, "r²SCAN+rVV10": 1.81, "rev-vdW-DF2": 1.77}, "notes_on_the_results": {"caution": ["At the charge 0 the same atoms were 0.3 eV lower as another defect, in HSE06, which isn't counted."]}}, "energy_to_part_it_into_its_two_neutral_defects_eV": {"HSE06": 1.29, "r²SCAN+rVV10": 1.22, "rev-vdW-DF2": 1.21}, "charge_with_the_Fermi_level_at_mid_gap": {"HSE06": "0 or -1", "screened hybrid": "0", "r²SCAN+rVV10": "0", "rev-vdW-DF2": "0"}, "charges_stable_within_the_gap": {"HSE06": [1, 0, -1], "screened hybrid": [1, 0, -1, -2]}, "charge_transition_levels": [{"transition": "(+1/0)", "caution": "Some of these results are doubtful; see the notes after them.", "from_the_vacuum_eV": {"HSE06": -4.93, "screened hybrid": -4.92, "r²SCAN+rVV10": -5.02, "rev-vdW-DF2": -4.96, "r²SCAN+rVV10 with spin–orbit coupling": -5.0}, "above_the_valence_band_eV": {"HSE06": 0.29, "screened hybrid": 0.48, "r²SCAN+rVV10": 0.05, "rev-vdW-DF2": 0.12, "r²SCAN+rVV10 with spin–orbit coupling": -0.05}, "below_the_conduction_band_eV": {"HSE06": 1.28, "screened hybrid": 1.42, "r²SCAN+rVV10": 1.12, "rev-vdW-DF2": 0.99, "r²SCAN+rVV10 with spin–orbit coupling": 1.09}, "notes_on_the_results": {"caution": ["At the charge +1 the same atoms were 0.3 eV lower as another defect, in r²SCAN+rVV10's rough search, which isn't counted. At the charge 0 the same atoms were 0.3 eV lower as another defect, in HSE06, which isn't counted."]}}, {"transition": "(0/-1)", "caution": "Some of these results are doubtful; see the notes after them.", "from_the_vacuum_eV": {"HSE06": -4.41, "screened hybrid": -4.29, "r²SCAN+rVV10": -4.27, "rev-vdW-DF2": -4.31, "r²SCAN+rVV10 with spin–orbit coupling": -4.25}, "above_the_valence_band_eV": {"HSE06": 0.81, "screened hybrid": 1.11, "r²SCAN+rVV10": 0.81, "rev-vdW-DF2": 0.77, "r²SCAN+rVV10 with spin–orbit coupling": 0.7}, "below_the_conduction_band_eV": {"HSE06": 0.76, "screened hybrid": 0.79, "r²SCAN+rVV10": 0.36, "rev-vdW-DF2": 0.34, "r²SCAN+rVV10 with spin–orbit coupling": 0.34}, "notes_on_the_results": {"caution": ["At the charge 0 the same atoms were 0.3 eV lower as another defect, in HSE06, which isn't counted."]}}, {"transition": "(-1/-2)", "from_the_vacuum_eV": {"HSE06": -3.53, "screened hybrid": -3.58, "r²SCAN+rVV10": -3.58, "rev-vdW-DF2": -3.68, "r²SCAN+rVV10 with spin–orbit coupling": -3.57}, "above_the_valence_band_eV": {"HSE06": 1.69, "screened hybrid": 1.82, "r²SCAN+rVV10": 1.49, "rev-vdW-DF2": 1.4, "r²SCAN+rVV10 with spin–orbit coupling": 1.38}, "below_the_conduction_band_eV": {"HSE06": -0.12, "screened hybrid": 0.08, "r²SCAN+rVV10": -0.32, "rev-vdW-DF2": -0.29, "r²SCAN+rVV10 with spin–orbit coupling": -0.34}, "notes_on_the_results": {"caution": ["In HSE06 and the screened hybrid the perfect sheet's own level for trapped electrons is deeper than this one or within 0.2 eV of it, so in this step the defect holds them little better, if at all."]}}], "agreement_of_the_methods": "HSE06, r²SCAN+rVV10 and rev-vdW-DF2 agree on the sign of the formation energy from the elements, and span 0.23 eV, or 9% of the largest. HSE06, screened hybrid, r²SCAN+rVV10 and rev-vdW-DF2 agree on its charge at mid-gap, though a level lies close to there. From the vacuum, the 4 functionals' (+1/0) levels span 0.10 eV, or 6% of HSE06's gap. From the vacuum, the 4 functionals' (0/-1) levels span 0.14 eV, or 9% of HSE06's gap. From the vacuum, the 4 functionals' (-1/-2) levels span 0.15 eV, or 10% of HSE06's gap.", "states": [{"charge": 1, "method": "HSE06", "net_spin_μB": 1, "structure": "One Co lies 0.21 Å along the normal and 0.61 Å sideways from a site of Mo, with 5 Te at 2.51, 2.54 (×2), 2.57 and 2.71 Å and 2 Mo at 3.08 and 3.15 Å. From it, that site's other neighbours are 1 Te at 3.51 Å. One H lies 1.35 Å beyond the sheet's outer plane of atoms, leaning from its nearest atom, with 1 Te at 1.69 Å. The Co and the H are 5.18 Å apart.", "largest_moments_μB": ["Co 1.73", "Mo 0.61", "Mo -0.55", "Mo -0.43", "Mo 0.42", "Mo -0.33", "Mo -0.25"], "Bader_charges_e": ["Co +0.29", "H -0.23"], "one_electron_levels_in_the_gap_eV": {"HSE06": ["0.92: up, empty, 64% on Mo, 32% on Te", "0.95: up, empty, 62% on Mo, 33% on Te, 6% on Co", "1.23: up, empty, 65% on Te, 19% on Mo, 15% on Co", "1.48: up, empty, 69% on Mo, 28% on Te", "0.92: down, empty, 67% on Mo, 27% on Te, 5% on Co", "1.23: down, empty, 67% on Mo, 25% on Te, 8% on Co", "1.43: down, empty, 56% on Mo, 30% on Te, 13% on Co"], "r²SCAN+rVV10 with spin–orbit coupling": ["0.38: empty", "0.44: empty", "0.50: empty", "0.71: empty", "0.92: empty"]}, "charge_correction_eV": 0.66, "nearest_atoms": ["Co 1.70 0.94 -0.20", "H -1.70 -0.94 3.23", "Te -0.73 -0.36 1.97", "Te -0.48 -0.20 -1.34", "Te 3.04 -0.37 -1.88", "Te 2.92 -0.28 1.66", "Te 1.14 2.68 1.61", "Te 1.14 2.83 -1.82", "Te -2.43 -3.44 1.91", "Te -4.25 -0.32 1.93", "Mo 4.77 0.66 -0.08", "Mo 2.93 3.84 -0.07", "Mo 2.93 -2.40 -0.02", "Mo -0.66 -2.45 0.16", "Mo -2.53 0.73 0.17", "Mo -0.70 3.84 -0.01", "Te 4.68 2.74 -1.84", "Te 4.66 2.72 1.70", "Te 1.20 -3.38 1.86", "Te -2.38 2.81 1.87", "Mo -4.10 -2.32 0.09"], "next_states_found": [{"higher_by_eV": {"HSE06": 0.03}, "net_spin_μB": 3, "structure": "One Co lies 0.21 Å along the normal and 0.65 Å sideways from a site of Mo, with 5 Te at 2.52 (×2), 2.54 (×2) and 2.73 Å and 2 Mo at 3.06 Å. From it, that site's other neighbours are 1 Te at 3.55 Å. One H lies 1.35 Å beyond the sheet's outer plane of atoms, leaning from its nearest atom, with 1 Te at 1.69 Å. The Co and the H are 5.21 Å apart."}, {"higher_by_eV": {"HSE06": 0.55}, "net_spin_μB": 3, "structure": "One Co lies 0.14 Å sideways from a site of Mo, with 6 Te at 2.58 (×2), 2.59, 2.62 and 2.66 (×2) Å. One H lies 0.03 Å beyond the sheet's outer plane of atoms, in line with a site of Mo along the normal, with 1 Mo at 1.72 Å. The Co and the H are 4.08 Å apart. Its moments are opposed (a broken-symmetry state), so this isn't a true gap between multiplets."}]}, {"charge": 0, "method": "HSE06", "net_spin_μB": 2, "structure": "One Co lies 0.21 Å along the normal and 0.65 Å sideways from a site of Mo, with 5 Te at 2.51, 2.53, 2.55 (×2) and 2.73 Å and 2 Mo at 3.08 and 3.12 Å. From it, that site's other neighbours are 1 Te at 3.52 Å. One H lies 1.35 Å beyond the sheet's outer plane of atoms, leaning from its nearest atom, with 1 Te at 1.69 Å. The Co and the H are 5.19 Å apart.", "largest_moments_μB": ["Co 1.76", "Mo 0.72", "Mo 0.52", "Mo -0.51", "Mo 0.46", "Mo -0.39", "Mo -0.37"], "Bader_charges_e": ["Co +0.30", "H -0.25"], "one_electron_levels_in_the_gap_eV": {"HSE06": ["0.22: up, filled, 61% on Mo, 34% on Te", "1.00: up, empty, 62% on Mo, 34% on Te", "1.29: up, empty, 65% on Te, 19% on Mo, 16% on Co", "1.52: up, empty, 64% on Mo, 33% on Te", "0.19: down, filled, 66% on Mo, 29% on Te, 5% on Co", "0.96: down, empty, 67% on Mo, 28% on Te, 5% on Co", "1.43: down, empty, 63% on Mo, 30% on Te, 7% on Co"], "r²SCAN+rVV10 with spin–orbit coupling": ["0.04: filled", "0.08: filled", "0.59: empty", "0.67: empty", "0.76: empty"]}, "nearest_atoms": ["Co 1.70 0.95 -0.20", "H -1.70 -0.95 3.23", "Te -0.74 -0.40 1.95", "Te -0.48 -0.23 -1.33", "Te 3.00 -0.40 -1.87", "Te 2.88 -0.30 1.65", "Te 1.11 2.82 -1.83", "Te 1.12 2.66 1.61", "Te -4.27 -0.35 1.92", "Te -2.48 -3.47 1.92", "Mo 4.76 0.60 -0.08", "Mo 2.88 3.84 -0.08", "Mo -0.73 -2.50 0.16", "Mo -2.55 0.68 0.16", "Mo 2.94 -2.45 -0.01", "Mo -0.72 3.81 -0.02", "Te 4.64 2.70 -1.82", "Te 4.62 2.69 1.68", "Te -2.40 2.76 1.85", "Te 1.18 -3.40 1.84"], "next_states_found": [{"higher_by_eV": {"HSE06": 0.0}, "net_spin_μB": 4, "structure": "One Co lies 0.20 Å along the normal and 0.66 Å sideways from a site of Mo, with 5 Te at 2.53 (×3), 2.54 and 2.76 Å and 2 Mo at 3.02 and 3.07 Å. From it, that site's other neighbours are 1 Te at 3.58 Å. One H lies 1.38 Å beyond the sheet's outer plane of atoms, leaning from its nearest atom, with 1 Te at 1.69 Å. The Co and the H are 5.25 Å apart."}, {"higher_by_eV": {"HSE06": 0.43}, "net_spin_μB": 0, "structure": "One Co lies 0.24 Å along the normal and 0.58 Å sideways from a site of Mo, with 5 Te at 2.43, 2.47, 2.52 and 2.58 (×2) Å and 3 Mo at 3.02, 3.23 and 3.25 Å. From it, that site's other neighbours are 1 Te at 3.48 Å. One H lies 1.32 Å beyond the sheet's outer plane of atoms, leaning from its nearest atom, with 1 Te at 1.69 Å. The Co and the H are 5.17 Å apart."}]}, {"charge": -1, "method": "HSE06", "net_spin_μB": 1, "structure": "One Co lies 0.20 Å along the normal and 0.66 Å sideways from a site of Mo, with 5 Te at 2.51 (×2), 2.54 (×2) and 2.74 Å and 2 Mo at 3.06 and 3.12 Å. From it, that site's other neighbours are 1 Te at 3.53 Å. One H lies 1.37 Å beyond the sheet's outer plane of atoms, leaning from its nearest atom, with 1 Te at 1.69 Å. The Co and the H are 5.19 Å apart.", "largest_moments_μB": ["Co 1.71", "Mo 0.73", "Mo -0.73", "Mo 0.72", "Mo -0.65", "Mo -0.26", "Mo -0.16"], "Bader_charges_e": ["Co +0.30", "H -0.26"], "one_electron_levels_in_the_gap_eV": {"HSE06": ["0.10: up, filled, 71% on Mo, 29% on Te", "0.30: up, filled, 65% on Mo, 30% on Te, 5% on Co", "1.18: up, empty, 52% on Mo, 42% on Te, 6% on Co", "1.39: up, empty, 66% on Te, 17% on Co, 17% on Mo", "0.21 (×2): down, filled, 66% on Mo, 31% on Te", "1.49: down, empty, 60% on Mo, 29% on Te, 10% on Co", "1.57: down, empty, 64% on Mo, 26% on Te, 10% on Co"], "r²SCAN+rVV10 with spin–orbit coupling": ["0.06: filled", "0.13: filled", "0.25: filled", "0.28: filled", "0.81: empty", "0.91: empty"]}, "charge_correction_eV": 0.63, "nearest_atoms": ["Co 1.70 0.95 -0.19", "H -1.70 -0.95 3.24", "Te -0.76 -0.40 1.95", "Te -0.49 -0.23 -1.32", "Te 2.99 -0.40 -1.86", "Te 2.88 -0.31 1.65", "Te 1.10 2.80 -1.82", "Te 1.11 2.65 1.61", "Te -2.50 -3.48 1.93", "Te -4.30 -0.38 1.94", "Mo 4.75 0.62 -0.08", "Mo 2.88 3.83 -0.08", "Mo -0.78 -2.50 0.16", "Mo -2.60 0.63 0.16", "Mo 2.97 -2.46 -0.02", "Mo -0.70 3.87 -0.02", "Te 4.64 2.70 -1.83", "Te 4.61 2.69 1.68", "Te 1.16 -3.39 1.82", "Te -2.40 2.75 1.82"], "next_states_found": [{"higher_by_eV": {"HSE06": 0.01}, "net_spin_μB": 3, "structure": "One Co lies 0.20 Å along the normal and 0.65 Å sideways from a site of Mo, with 5 Te at 2.50 (×2), 2.55 (×2) and 2.75 Å and 2 Mo at 3.05 and 3.12 Å. From it, that site's other neighbours are 1 Te at 3.54 Å. One H lies 1.37 Å beyond the sheet's outer plane of atoms, leaning from its nearest atom, with 1 Te at 1.69 Å. The Co and the H are 5.20 Å apart. Its moments are opposed (a broken-symmetry state), so this isn't a true gap between multiplets."}, {"higher_by_eV": {"HSE06": 0.12}, "net_spin_μB": 5, "structure": "One Co lies 0.21 Å along the normal and 0.68 Å sideways from a site of Mo, with 5 Te at 2.53 (×4) and 2.75 Å and 2 Mo at 3.05 Å. From it, that site's other neighbours are 1 Te at 3.61 Å. One H lies 1.40 Å beyond the sheet's outer plane of atoms, leaning from its nearest atom, with 1 Te at 1.69 Å. The sheet bends by 0.1 Å across the cell. The Co and the H are 5.27 Å apart."}]}, {"charge": -2, "method": "HSE06", "net_spin_μB": 0, "structure": "One Co lies 0.21 Å along the normal and 0.76 Å sideways from a site of Mo, with 5 Te at 2.50 (×4) and 2.72 Å and 2 Mo at 3.01 Å. From it, that site's other neighbours are 1 Te at 3.61 Å. One H lies 1.36 Å beyond the sheet's outer plane of atoms, leaning from its nearest atom, with 1 Te at 1.70 Å. The Co and the H are 5.29 Å apart.", "largest_moments_μB": ["Co 0.93", "Mo -0.76", "Mo -0.76", "Mo 0.74", "Mo 0.73", "Mo -0.21", "Mo -0.21"], "Bader_charges_e": ["Co +0.18", "H -0.28"], "one_electron_levels_in_the_gap_eV": {"HSE06": ["0.15: up, filled, 68% on Mo, 30% on Te", "0.41: up, filled, 63% on Mo, 31% on Te, 6% on Co", "1.41: up, empty, 54% on Mo, 39% on Te, 7% on Co", "0.31: down, filled, 62% on Mo, 30% on Te, 8% on Co", "0.38: down, filled, 62% on Mo, 33% on Te, 5% on Co"], "r²SCAN+rVV10 with spin–orbit coupling": ["0.36 (×2): filled", "0.45 (×2): filled"]}, "charge_correction_eV": 2.58, "nearest_atoms": ["Co 1.73 1.00 -0.21", "H -1.73 -1.00 3.25", "Te -0.78 -0.45 1.96", "Te -0.45 -0.26 -1.26", "Te 1.05 2.78 -1.83", "Te 2.93 -0.48 -1.83", "Te 1.07 2.62 1.60", "Te 2.80 -0.39 1.60", "Te -4.33 -0.43 1.94", "Te -2.54 -3.53 1.94", "Mo 2.85 3.79 -0.08", "Mo 4.71 0.57 -0.08", "Mo -2.61 0.57 0.17", "Mo -0.82 -2.55 0.17", "Te 4.58 2.64 -1.83", "Mo 2.96 -2.57 -0.02", "Mo -0.75 3.85 -0.02", "Te 4.56 2.63 1.68", "Te -2.42 2.70 1.82", "Te 1.13 -3.45 1.82"], "next_states_found": [{"higher_by_eV": {"HSE06": 0.02}, "net_spin_μB": 2, "structure": "One Co lies 0.21 Å along the normal and 0.73 Å sideways from a site of Mo, with 5 Te at 2.51 (×3), 2.52 and 2.73 Å and 2 Mo at 3.01 and 3.04 Å. From it, that site's other neighbours are 1 Te at 3.61 Å. One H lies 1.38 Å beyond the sheet's outer plane of atoms, leaning from its nearest atom, with 1 Te at 1.70 Å. The Co and the H are 5.29 Å apart. Its moments are opposed (a broken-symmetry state), so this isn't a true gap between multiplets."}, {"higher_by_eV": {"HSE06": 0.08}, "net_spin_μB": 2, "structure": "One Co lies 0.22 Å along the normal and 0.65 Å sideways from a site of Mo, with 5 Te at 2.50, 2.52, 2.55 (×2) and 2.77 Å and 2 Mo at 3.08 and 3.16 Å. From it, that site's other neighbours are 1 Te at 3.53 Å. One H lies 1.36 Å beyond the sheet's outer plane of atoms, leaning from its nearest atom, with 1 Te at 1.70 Å. The Co and the H are 5.20 Å apart. Its moments are opposed (a broken-symmetry state), so this isn't a true gap between multiplets."}]}], "lowest_neutral_shapes_of_the_search": [{"method": "r²SCAN+rVV10, roughly, in the small cell", "above_the_lowest_eV": 0.0, "net_spin_μB": 2, "structure": "One Co lies 0.24 Å along the normal and 0.57 Å sideways from a site of Mo, with 5 Te at 2.49 (×2), 2.54 (×2) and 2.60 Å and 2 Mo at 3.13 and 3.15 Å. From it, that site's other neighbours are 1 Te at 3.48 Å. One H lies 1.33 Å beyond the sheet's outer plane of atoms, leaning from its nearest atom, with 1 Te at 1.70 Å. The Co and the H are 5.18 Å apart."}, {"method": "r²SCAN+rVV10, roughly, in the small cell", "above_the_lowest_eV": 0.16, "net_spin_μB": 0, "structure": "One Co lies 0.24 Å along the normal and 0.58 Å sideways from a site of Mo, with 5 Te at 2.44, 2.47, 2.54 and 2.58 (×2) Å and 3 Mo at 3.03, 3.26 and 3.32 Å. From it, that site's other neighbours are 1 Te at 3.48 Å. One H lies 1.32 Å beyond the sheet's outer plane of atoms, leaning from its nearest atom, with 1 Te at 1.70 Å. The Co and the H are 5.17 Å apart."}, {"method": "r²SCAN+rVV10, roughly, in the small cell", "above_the_lowest_eV": 0.59, "net_spin_μB": 2, "structure": "One Co lies 0.22 Å sideways from a site of Mo, with 6 Te at 2.54 (×2), 2.60 (×3) and 2.63 Å. One H lies 0.03 Å beyond the sheet's outer plane of atoms, in line with a site of Mo along the normal, with 1 Mo at 1.71 Å. Of the host's atoms, these have drawn together: Te–Te from 3.59 to 3.14 Å. The Co and the H are 4.41 Å apart."}, {"method": "r²SCAN+rVV10, roughly, in the small cell", "above_the_lowest_eV": 0.86, "net_spin_μB": 4, "structure": "One Co lies 0.22 Å sideways from a site of Mo, with 6 Te at 2.56 (×2), 2.60 (×2), 2.79 and 2.81 Å. One H lies 0.02 Å beyond the sheet's outer plane of atoms, in line with a site of Mo along the normal, with 1 Mo at 1.74 Å. The Co and the H are 4.17 Å apart."}], "the_same_neutral_atoms_as_another_defect": {"lower_by_eV": {"HSE06": 0.29, "r²SCAN+rVV10": 0.33}, "method": "HSE06", "net_spin_μB": 2, "structure": "One Co lies 0.25 Å sideways from a site of Mo, with 6 Te at 2.53 (×2) and 2.65 (×4) Å. One H lies in the sheet's middle plane, bridging two atoms, with 2 Mo at 1.87 Å. The Co and the H are 2.68 Å apart."}, "run_times": ["r²SCAN+rVV10 single point in our DFT code (36 atoms): 14 s on 4 vCPUs (AMD EPYC).", "r²SCAN+rVV10 rough relaxations of the search, up to eight in turn, in our DFT code, 22 runs (37 atoms): 84 to 2,518 s each on 4 vCPUs (AMD EPYC 9755).", "relaxations with a learned potential, and not DFT (37 atoms): 4 s on one shared H100.", "r²SCAN+rVV10 single point in our DFT code, 7 runs (108 to 109 atoms): 46 to 401 s each on 16 vCPUs (AMD EPYC, AMD EPYC 9755, Intel Xeon 6975P-C).", "r²SCAN+rVV10 relaxation in our DFT code, 24 runs (109 atoms): 261 to 1,243 s each on 16 vCPUs (AMD EPYC 9755, Intel Xeon 6975P-C).", "HSE06 single point in our DFT code (108 atoms): 408 s on 16 vCPUs (AMD EPYC).", "HSE06 relaxation in our DFT code, 27 runs (109 atoms): 16 to 76 s each on one H100.", "r²SCAN+rVV10 search for a lower electronic state in our DFT code, 5 runs (109 atoms): 911 to 3,311 s each on 16 vCPUs (AMD EPYC 9755).", "HSE06 search for a lower electronic state in our DFT code, 6 runs (109 atoms): 181 to 286 s each on one H100.", "r²SCAN+rVV10 search for a lower electronic state in our DFT code, in which at least one calculation stopped for want of memory, 3 runs (109 atoms): 605 to 1,021 s each on 16 vCPUs (Intel Xeon 6975P-C, Intel Xeon Platinum 8488C).", "r²SCAN+rVV10 search for a lower electronic state in our DFT code, 3 runs (109 atoms): 52 to 86 s each on one H100.", "screened hybrid single point in our DFT code (108 atoms): 43 s on one H200.", "screened hybrid single point with a search for a lower electronic state in our DFT code, 5 runs (109 atoms): 228 to 258 s each on one H100.", "rev-vdW-DF2 single point in our DFT code (108 atoms): 52 s on 16 vCPUs (AMD EPYC).", "rev-vdW-DF2 relaxation with a search for a lower electronic state in our DFT code, 5 runs (109 atoms): 229 to 796 s each on 16 vCPUs (AMD EPYC 9755, Intel Xeon 6975P-C).", "r²SCAN+rVV10 spin–orbit single point in our DFT code (108 atoms): 17 s on one H100.", "r²SCAN+rVV10 spin–orbit single point with a search for a lower electronic state in our DFT code, 5 runs (109 atoms): 30 to 110 s each on one H100."]}